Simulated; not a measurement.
{"formula": "Nb4MoMn", "space_group": "P4/mmm", "property": "electric field gradients and quadrupole couplings", "method": {"name": "r²SCAN", "program": "dft", "known_error": "In our tests on 74 crystals, 83 quadrupole couplings of various elements lay typically 10% from the measured ones, and within 25% four times in five, though small ones can be far off."}, "notes": ["The gradients are for atoms at rest. Vzz is the tensor's principal value of largest size. A coupling is the size of eQVzz/h, for the isotope's tabulated quadrupole moment Q (Stone, IAEA, INDC(NDS)-0833, 2021). A site's number counts its element's sites in the structure's order."], "caution": "Some of these results are doubtful; see the notes after them.", "structure": {"cell": {"a": 3.175, "c": 9.739}, "sites": [["Nb", "2g", 0, 0, 0.3472], ["Nb", "2h", 0.5, 0.5, 0.164], ["Mo", "1a", 0, 0, 0], ["Mn", "1d", 0.5, 0.5, 0.5]], "relaxed_in": "r²SCAN", "starting_structure": "a guess, made by putting other elements into a known structure and scaling its cell"}, "values": {"sites": {"Nb1": {"Vzz_1e21_V_per_m2": 1.01, "asymmetry": 0.0, "Vzz_axis": "along c (towards a neighbouring Nb)", "isotope": "93Nb", "quadrupole_coupling_size_MHz": 7.79, "highest_NQR_line_MHz": 1.3}, "Nb2": {"Vzz_1e21_V_per_m2": 1.14, "asymmetry": 0.0, "Vzz_axis": "along c", "isotope": "93Nb", "quadrupole_coupling_size_MHz": 8.79, "highest_NQR_line_MHz": 1.46}, "Mo": {"Vzz_1e21_V_per_m2": 1.58, "asymmetry": 0.0, "isotope": "95Mo", "quadrupole_coupling_size_MHz": 0.842, "highest_NQR_line_MHz": 0.253}, "Mn": {"Vzz_1e21_V_per_m2": -2.8, "asymmetry": 0.0, "isotope": "55Mn", "quadrupole_coupling_size_MHz": 22.3, "highest_NQR_line_MHz": 6.7}}}, "ground_state": {"method": "r²SCAN", "program": "dft", "energy_above_hull_meV_per_atom": 47, "magnetic_order": "none"}, "notes_on_the_results": {"notes": ["At Nb2, a coarser mesh of k-points changes the gradient by 6%.", "By Löwdin's projections, Nb1's d orbitals hold 4.32 electrons, and dxy + dx²−y² − (dxz + dyz)/2 − dz² is −0.02, with z along the axis of Vzz; Nb2's d orbitals hold 4.32 electrons, and dxy + dx²−y² − (dxz + dyz)/2 − dz² is −0.01, with z along the axis of Vzz. These counts move charge from anions to cations, so they compare only between sites with like neighbours, and to about 0.03 electron. A positive imbalance makes Vzz more positive, but uneven p orbitals, which aren't counted, often outweigh it.", "At Mo and Mn, a coarser mesh of k-points may change the gradient by up to a quarter, or by 0.04 × 10²¹ V/m² where it is small."]}, "run_times": {"this_property": ["r²SCAN single point with electric field gradients (6 atoms, 3,888 k-points): 13 s on 16 vCPUs (AMD EPYC).", "r²SCAN single point with electric field gradients (6 atoms, 1,960 k-points): 19 s on 4 vCPUs (AMD EPYC).", "r²SCAN single point (6 atoms, 864 k-points): 15 s on 4 vCPUs (AMD EPYC).", "Together these used 5.7 vCPU-minutes."]}}